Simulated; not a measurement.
{"formula": "Ho3SbO3", "space_group": "C2/m", "property": "band gap", "method": {"name": "HSE06, without phonons or spin–orbit coupling, but for the values that name the coupling", "program": "our DFT code", "known_error": "In our tests on six semiconductors with 4f electrons in the core, HSE06's gap was narrower than the measured one, mostly an edge of absorption, by 0.35 eV on average and by up to 0.6."}, "notes": ["HSE06's band edges were sought on its k-mesh, at points where the ground state's bands lie at or near their edges, and where its own levels pointed to a narrower gap. So a place that symmetry doesn't fix is usually taken from those bands, and is only rough.", "Real 4f levels can lie within the gap, and absorb light below it.", "Coordinates of k are in the reciprocal axes of the conventional cell.", "The remaining notes are on the crystal's structure and ground state.", "Ho is calculated as trivalent, with its 4f electrons held in the core, so their moment and levels are left out. Its PAW file is pslibrary's, regenerated with an added f projector that was set by agreement with VASP.", "The ground state's values with spin–orbit coupling are our DFT code's without it, plus the changes that VASP finds in r²SCAN, since our DFT code can't add it with our PAW files that hold 4f electrons in the core."], "values": {"band_gap_eV": 0.88, "gap_type": "indirect", "valence_top_at": "zone-boundary point k = (0, 0, 0.5)", "conduction_bottom_at": "zone-boundary point k = (0.5, 0.5, −0.5)", "least_direct_gap_eV": 1.44, "least_direct_gap_at": "near k = (0.8, 0, −0.8)", "band_gap_with_spin_orbit_eV": 0.86, "least_direct_gap_with_spin_orbit_eV": 1.43}, "structure": {"cell": {"a": 12.964, "b": 3.83, "c": 11.606, "beta": 118.51}, "sites": [["Ho", "4i", 0.1205, 0, 0.4414], ["Ho", "4i", 0.129, 0, 0.9005], ["Ho", "4i", 0.344, 0, 0.7934], ["Sb", "4i", 0.3806, 0, 0.3189], ["O", "4i", 0.0629, 0, 0.1938], ["O", "4i", 0.3106, 0, 0.5911], ["O", "4i", 0.3374, 0, 0.9862]], "relaxed_in": "r²SCAN", "starting_structure": "a measured one from the Crystallography Open Database"}, "ground_state": {"method": "r²SCAN", "program": "our DFT code", "energy_above_hull_meV_per_atom": 37, "band_gap_eV": 0.65, "band_gap_with_spin_orbit_eV": 0.63, "magnetic_order_without_4f_moments": "none"}, "notes_on_the_results": {"notes": ["The gap with spin–orbit coupling is HSE06's, less the 0.02 eV that the coupling takes from the gap in VASP's r²SCAN on this structure. That is only an estimate. The least direct gap with it is estimated in the same way. The coupling can't be added in our DFT code, since our PAW files with 4f electrons in the core are only scalar-relativistic."]}, "run_times": {"this_property": ["Our DFT code, HSE06 single point with band energies (14 atoms, 100 k-points, bands at 7 k-points): 8.6 min on 16 vCPUs (AMD EPYC)."]}}